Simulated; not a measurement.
{"formula": "K3YBi2Se6", "space_group": "C2/m", "property": "band gap", "method": {"name": "HSE06, without phonons or spin–orbit coupling, but for the values that name the coupling", "program": "dft", "known_error": "In our tests on 56 compounds of Tl, Pb or Bi, HSE06 without spin–orbit coupling missed the measured gap by 0.5 eV on average, and was usually too wide."}, "notes": ["The change that spin–orbit coupling makes to the gap is from HSE06 made self-consistent with it.", "In our tests on 16 gaps under 4 eV, HSE06 with the coupling was 0.2 eV narrower than measured on average, and it can be 1 eV narrower in an ionic crystal.", "Coordinates of k are in the reciprocal axes of the conventional cell."], "values": {"band_gap_eV": 2.48, "gap_type": "indirect", "valence_top_at": "zone-boundary point k = (0.5, 0.5, 0)", "conduction_bottom_at": "zone-boundary point k = (0, 0, 0.5)", "least_direct_gap_eV": 2.56, "least_direct_gap_at": "zone-boundary point k = (0, 0, 0.5)", "band_gap_with_spin_orbit_eV": 1.88, "least_direct_gap_with_spin_orbit_eV": 1.97}, "structure": {"cell": {"a": 7.348, "b": 12.722, "c": 7.962, "beta": 107.9}, "sites": [["K", "2a", 0, 0, 0], ["K", "4g", 0, 0.3303, 0], ["Y", "2d", 0, 0.5, 0.5], ["Bi", "4h", 0, 0.1663, 0.5], ["Se", "4i", 0.2445, 0, 0.7134], ["Se", "8j", 0.2341, 0.3367, 0.7123]], "relaxed_in": "r²SCAN+rVV10", "starting_structure": "a calculated one from the Alexandria database"}, "ground_state": {"method": "r²SCAN+rVV10", "program": "dft", "energy_above_hull_meV_per_atom": 0, "band_gap_eV": 2.2, "band_gap_with_spin_orbit_eV": 1.62, "magnetic_order": "none"}, "run_times": {"this_property": ["HSE06 single point with band energies, 2 runs (12 atoms): 10 s (18 k-points, bands at 1 k-point) and 14 s (3×3×3 k-mesh, bands at 6 k-points) on 16 vCPUs (AMD EPYC).", "HSE06+SOC single point with band energies (12 atoms, 18 k-points, bands at 1 k-point): 66 s on 32 vCPUs (Intel Xeon).", "Together these used 42 vCPU-minutes."]}}